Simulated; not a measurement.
{"formula": "WAl5", "space_group": "P6_322", "property": "relaxed structure and formation energy", "method": {"name": "r²SCAN", "program": "our DFT code", "known_error": "On alloys and other crystals with few anions or none in our tests, it missed measured formation enthalpies by 0.05 eV per atom and volumes by 1.5% on average."}, "notes": ["A learned potential took the relaxation's first steps, and DFT finished it. No distortion of lower symmetry was looked for, except any that an order of spins or orbitals brings, so the crystal may be unstable against one.", "The values with spin–orbit coupling rest on a further run, with no atom moved. All the others leave it out. In our tests on six compounds, our DFT code and VASP differed by 0.01 eV per atom on average in the coupling's effect on the formation energy.", "The hull is built from a list of measured and predicted phases of these elements, in the same method. Most of those were relaxed by a learned potential and then loosely by DFT, which in a few left the potential's cell as it was.", "In our tests the cohesive energies of 22 transition metals missed by 0.4 eV per atom on average, and a compound carries its elements' errors in proportion.", "The states at the Fermi level are averaged over about 0.1 eV.", "A label such as Al1 counts that element's sites, in the structure's order.", "The formation energy is relative to bcc W and fcc Al."], "structure": {"cell": {"a": 4.869, "c": 8.831}, "sites": [["W", "2c", "1/3", "2/3", 0.25], ["Al", "2b", 0, 0, 0.25], ["Al", "2d", "1/3", "2/3", 0.75], ["Al", "6g", 0.6629, 0, 0]], "relaxed_in": "r²SCAN", "before_relaxation": {"source": "a calculated one from the Materials Project", "space_group": "P6_322", "cell": {"a": 4.864, "c": 8.832}, "sites": [["W", "2c", "1/3", "2/3", 0.25], ["Al", "2b", 0, 0, 0.25], ["Al", "2d", "1/3", "2/3", 0.75], ["Al", "6g", 0.6625, 0, 0]]}}, "values": {"formation_energy_eV_per_atom": -0.18, "energy_above_hull_meV_per_atom": 0, "cohesive_energy_eV_per_atom": 4.5, "band_gap_eV": 0.0, "states_at_fermi_level_per_eV_per_atom": 0.15, "unenhanced_sommerfeld_coefficient_mJ_per_K2_per_mol_of_atoms": 0.36, "density_g_per_cm3": 5.84, "volume_Å3_per_atom": 15.11, "magnetic_order": "none", "formation_energy_with_spin_orbit_eV_per_atom": -0.169, "band_gap_with_spin_orbit_eV": 0.0, "states_at_fermi_level_with_spin_orbit_per_eV_per_atom": 0.15, "dimensions_of_bonding": 3, "is_polar": false, "nearest_neighbours_Å": {"Al–Al": 2.73, "W–Al": 2.73}, "neighbours": {"W": "12 Al (6 at 2.73 and 6 at 2.81 Å) [cuboctahedron]", "Al1": "9 Al (6 at 2.75 and 3 at 2.81 Å) and 3 W at 2.81 Å [cuboctahedron]", "Al2": "9 Al (6 at 2.73 and 3 at 2.81 Å) and 3 W at 2.81 Å [cuboctahedron]", "Al3": "2 W at 2.73 Å and 10 Al at 2.73 to 2.84 Å [anticuboctahedron]"}, "lowest_mixture_of_other_formulas": [{"formula": "W4Al17", "space_group": "C2/c", "share_of_atoms": 0.875, "formation_energy_eV_per_atom": -0.177, "structure_is_by_analogy": true}, {"formula": "Al", "share_of_atoms": 0.125}], "energy_above_that_mixture_meV_per_atom": -25}, "measured": ["Measured on WAl5 (δ, hexagonal MoAl5-type): density 5.71 g/cm³ (X-ray).", "Measured on WAl5 (δ, hexagonal, P63): density 5.71 g/cm³ (X-ray)."], "notes_on_the_results": {"notes": ["Another structure of this formula, one built by analogy with a form of MoAl₅, in space group R-3c, lies 13 meV per atom above the crystal.", "The relaxed crystal is itself among the listed phases, one from the Materials Project, and the Materials Project or the COD lists a sample in its space group.", "No moments survive from a start with parallel spins.", "Its electrons could fill whole bands, but these overlap the next by at least 1.83 eV."]}, "run_times": {"relaxation_and_ground_state": ["Our DFT code, r²SCAN single point, 4 runs (12 atoms): from 4 s (196 k-points, light settings) to 16 s (75 k-points, spin-polarised) on 4 vCPUs (AMD EPYC), summing to 34 s.", "Our DFT code, r²SCAN relaxation (12 atoms, 320 k-points, 4 steps): 8 s on 16 vCPUs (AMD EPYC).", "Our DFT code, r²SCAN single point with band energies (12 atoms, 320 k-points, bands at 128 k-points): 5 s on 16 vCPUs (AMD EPYC).", "Our DFT code, r²SCAN single point with density of states (12 atoms, 144 k-points, 1,152-point k-mesh for the density of states): 10 s on 4 vCPUs (AMD EPYC).", "Our DFT code, r²SCAN+SOC single point with density of states (12 atoms, 144 k-points, 1,152-point k-mesh for the density of states): 4 s on one H100 GPU.", "Together these used 6.4 vCPU-minutes and 4 s of an H100."]}}